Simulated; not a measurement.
{"formula": "MnPd5Au2", "space_group": "Pbam", "property": "altermagnetism and spin splitting", "method": {"name": "r²SCAN", "program": "The DFT code and BoltzTraP2 26.3.1", "known_error": "Its classing of a given order agreed with a second analysis for all 137 antiferromagnets in our tests, and r²SCAN overstated the largest splitting by 40% in the one metal that we set against photoemission (Yang et al., arXiv:2405.12575)."}, "notes": ["The remaining notes are on the crystal's structure and ground state.", "r²SCAN can give a metal moments that are too large, or that the real one lacks, and can choose the wrong order."], "structure": {"cell": {"a": 5.584, "b": 11.154, "c": 3.987}, "sites": [["Mn", "2a", 0, 0, 0], ["Pd", "2c", 0, 0.5, 0], ["Pd", "4g", 0.006, 0.2471, 0], ["Pd", "4h", 0.2421, 0.8778, 0.5], ["Au", "4h", 0.2443, 0.6257, 0.5]], "relaxed_in": "r²SCAN", "starting_structure": "a guess, made by putting other elements into another crystal's structure, and relaxing or resizing it with learned potentials"}, "values": {"is_altermagnet": true, "largest_spin_moment_within_a_sphere_μB": 4.26, "wave_type": "d", "mean_splitting_in_the_top_1_eV_of_filled_states_eV": 0.018, "mean_splitting_in_the_bottom_1_eV_of_empty_states_eV": 0.03, "largest_splitting_in_those_filled_states_eV": 0.141, "largest_spin_polarisation_of_a_current_percent": null, "is_clearly_below_other_sorts_of_order": true, "best_other_order_less_best_altermagnet_meV_per_magnetic_atom": 10}, "ground_state": {"method": "r²SCAN", "program": "dft", "energy_above_hull_meV_per_atom": 0, "magnetic_order": "antiferromagnetic"}, "notes_on_the_results": {"notes": ["In the calculated order, spins are parallel out to 5.58 Å, and opposed in all of the Mn–Mn pairs at 6.24 Å and in none at 6.86 Å. The real crystal's pattern can be another.", "It is an altermagnet, of d-wave type. No translation or inversion takes one spin's atoms to the other's, but a twofold screw rotation does. So the two spins' bands are split, with a sign that changes across two surfaces through Γ. Of the orders that were searched, the best that isn't an altermagnet lies 10 meV per Mn higher. That compares the best order of each sort on the structure and k-points of the search's rougher runs, and so leaves out what each gains by relaxing. An order that alternates from cell to cell is no altermagnet. For each of the 7 distinct ways to double the cell, the one that is most like this order was also run, with no atom moved from this order's own relaxed structure. The lowest of those, which alternates across the (010) planes, lies 13 meV per Mn higher. The energy that is given for the best other order counts the lowest of the doubled cells too.", "The splittings leave out spin–orbit coupling, and are between each band and the same band of the other spin at its k-point. A mean splitting is over a mesh of 1,009 k-points that is skewed to keep off the planes where symmetry allows no splitting. The largest splitting found in the top 1 eV of the filled states is 0.14 eV, between −0.02 and +0.12 eV from the Fermi level, at a point near k = (0.38, 0.21, 0.36). Bands are paired in order of energy, which understates a splitting where they cross. By BoltzTraP2, at 300 K and with one relaxation time for both spins, a current is polarised by 0% at most, which is less than the k-mesh resolves. Here k is in the reciprocal axes of the conventional cell."]}, "run_times": {"this_property": ["r²SCAN single point with band energies, 2 runs (16 atoms, 378 k-points, bands at 252 k-points, spin-polarised): 1.7 to 1.9 min each on 16 vCPUs (Intel Xeon).", "BoltzTraP2, band interpolation and Boltzmann transport for one spin (16 atoms, 17 bands, 233 irreducible k-points): 3 s on 16 vCPUs (AMD EPYC).", "r²SCAN single point, 8 runs (spin-polarised): from 39 s (16 atoms, 192 k-points) to 1.7 min (32 atoms, 96 k-points) on 16 vCPUs (Intel Xeon), summing to 9.3 min.", "Together these used 3.5 vCPU-hours."]}}